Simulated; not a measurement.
{"formula": "Zn4SeS3", "space_group": "P-43m", "property": "a dopant's or impurity's charge states, levels and formation energy", "of": {"defect": "interstitial Fe"}, "series": ["Guests between the atoms in Zn4SeS3 (P-43m)", "Fe between the atoms in different crystals"], "results": {"r²SCAN": {"method": {"name": "r²SCAN supercell at one k-point, searched from several starting structures in PBEsol, corrected for its size, and set against HSE06's band edges, with the energies of the states that are stable or nearly so from a larger supercell of 96 atoms", "program": "VASP 6.6.1 for the supercells and the alignment of the band edges, and our DFT code for the host's permittivities, gap in HSE06 and competing phases, with our own scripts for the search, the relaxations and the size correction", "known_error": "As it's run here, against 10 measured levels of interstitials (all in Si or Ge), this method was 0.08 eV off on average, or 7% of the gap (18% at worst), where guessing mid-gap is 27% off. Any that it didn't find in the gap (2) count as at its edge. That passed our mark. The tests of the method as it's run here weren't blind: the calculation, and our rules for which values count, were refined after results on those cases had been seen, though nothing was fitted to them. Formation energies were checked only for 8 interstitial 3d metals in Si, and were 0.43 eV (16%) from measured ones on average, and mostly too low.", "formation_energies": "They are VASP's, all lowered by 0.02 eV, which is our DFT code's difference from it on single points at a charge of +1, each with its own elements. That is because VASP's PAW files here are lighter."}, "values": {"host_band_gap_in_HSE06_eV": 3.03, "stable_charges": [3, 2, 1, 0], "transition_levels": [{"charges": "+3/+2", "above_valence_band_eV": 0.11, "below_conduction_band_eV": 2.92}, {"charges": "+2/+1", "above_valence_band_eV": 1.14, "below_conduction_band_eV": 1.9}, {"charges": "+1/0", "above_valence_band_eV": 2.48, "below_conduction_band_eV": 0.55}], "formation_energy_with_fermi_level_at_valence_band_top_eV": {"+3": -0.41, "+2": -0.3, "+1": 0.84, "0": 3.32, "-1": 6.42, "-2": 10.14}, "formation_energy_with_fermi_level_in_mid_gap_eV": 2.35, "growth_for_these_energies": {"favours_the_defect": "most", "chemical_potentials_from_elements_at_0_K_eV": {"Fe": 0.0}, "in_equilibrium_with": ["elemental Fe"]}, "unpaired_electrons": {"+3": 5, "+2": 4, "+1": 3, "0": 2}, "capture_of_a_carrier": {"charge_before": 2, "captures": "electron", "zero_phonon_line_eV": 1.9, "relaxation_energy_eV": 0.42, "mean_phonon_energy_meV": 24, "huang_rhys_factor": 17.6, "classical_barrier_to_nonradiative_capture_eV": 1.31, "emission_peak_if_radiative_eV": 1.48, "emission_width_at_300_K_eV": 0.36}, "further_charges_may_be_stable": true}, "bader_charges": {"method": "Bader's partition of r²SCAN's density in our DFT code, on VASP's structures and spins, in units of e. They are usually much smaller than formal charges.", "by_the_cell's_charge": {"+3": {"guest": 1.16, "nearest_neighbours": [{"element": "Se", "count": 1, "mean_charge": -0.78, "in_the_perfect_crystal": -0.84}, {"element": "S", "count": 3, "mean_charge": -0.93, "in_the_perfect_crystal": -0.97}]}, "+2": {"guest": 0.98, "nearest_neighbours": [{"element": "Zn", "count": 2, "mean_charge": 0.93, "in_the_perfect_crystal": 0.93}, {"element": "Se", "count": 1, "mean_charge": -0.86, "in_the_perfect_crystal": -0.84}, {"element": "S", "count": 3, "mean_charge": -0.99, "in_the_perfect_crystal": -0.97}]}, "+1": {"guest": 0.66, "nearest_neighbours": [{"element": "Zn", "count": 3, "mean_charge": 0.9, "in_the_perfect_crystal": 0.93}, {"element": "Se", "count": 1, "mean_charge": -0.89, "in_the_perfect_crystal": -0.84}, {"element": "S", "count": 3, "mean_charge": -1.0, "in_the_perfect_crystal": -0.97}]}, "0": {"guest": 0.41, "nearest_neighbours": [{"element": "Zn", "count": 3, "mean_charge": 0.83, "in_the_perfect_crystal": 0.93}, {"element": "Se", "count": 1, "mean_charge": -0.88, "in_the_perfect_crystal": -0.84}, {"element": "S", "count": 3, "mean_charge": -1.0, "in_the_perfect_crystal": -0.97}]}}}, "second_code": {"method": "Our DFT code repeated the stable states in r²SCAN as single points on VASP's structures and spins, with its own PAW files and its own energies of the elements. It then searched each for a lower electronic state, with the spin free and the atoms held. The structures, the band edges, any change in a larger supercell and any hydrogen-like estimate are taken from the first calculation, so those aren't checked.", "levels_above_valence_band": {"(+3/+2)": {"VASP_eV": 0.11, "dft_eV": 0.11, "difference_as_percent_of_the_gap": -0.1}, "(+2/+1)": {"VASP_eV": 1.14, "dft_eV": 1.15, "difference_as_percent_of_the_gap": 0.6}, "(+1/0)": {"VASP_eV": 2.48, "dft_eV": 2.5, "difference_as_percent_of_the_gap": 0.6}}, "formation_energy_from_the_elements_in_mid_gap": {"VASP_eV": 2.38, "dft_eV": 2.35, "difference_as_percent": -0.9}, "search_by_charge": {"+3": "It found no state more than 0.05 eV lower.", "+2": "It found no state more than 0.05 eV lower.", "+1": "It found no state more than 0.05 eV lower.", "0": "It found no state more than 0.05 eV lower."}}}, "HSE06": {"method": {"name": "HSE06 supercell at one k-point, with the atoms relaxed from where r²SCAN left them after a search in PBEsol, and also from where the other hybrid did, and corrected for its size, with r²SCAN's changes of energy in a larger supercell of 96 atoms", "program": "Our DFT code, after the semilocal runs in VASP 6.6.1, with our own scripts for the search, the relaxations and the size correction", "known_error": "As it's run here, against 9 measured levels of interstitials (all in Si or Ge), this method was 0.13 eV off on average, or 12% of the gap (28% at worst), where guessing mid-gap is 26% off. Any that it didn't find in the gap (2) count as at its edge. That missed our pass mark, since it lacked over a fifth of the levels. It gave no value for 1 more. The tests of the method as it's run here weren't blind: the calculation, and our rules for which values count, were refined after results on those cases had been seen, though nothing was fitted to them."}, "values": {"host_band_gap_eV": 3.03, "stable_charges": [2, 1, 0], "transition_levels": [{"charges": "+2/+1", "above_valence_band_eV": 1.33, "below_conduction_band_eV": 1.7}, {"charges": "+1/0", "above_valence_band_eV": 2.94, "below_conduction_band_eV": 0.09}], "capture_of_a_carrier": {"charge_before": 2, "captures": "electron", "zero_phonon_line_eV": 1.7, "relaxation_energy_eV": 0.37, "mean_phonon_energy_meV": 31, "huang_rhys_factor": 11.8, "classical_barrier_to_nonradiative_capture_eV": 1.2, "emission_peak_if_radiative_eV": 1.33, "emission_width_at_300_K_eV": 0.34}}}, "DD-RSH-CAM": {"method": {"name": "DD-RSH-CAM supercell at one k-point, with the atoms relaxed from where r²SCAN left them after a search in PBEsol, and also from where the other hybrid did, and corrected for its size, with r²SCAN's changes of energy in a larger supercell of 96 atoms", "program": "Our DFT code, after the semilocal runs in VASP 6.6.1, with our own scripts for the search, the relaxations and the size correction", "known_error": "As it's run here, against 9 measured levels of interstitials (all in Si or Ge), this method was 0.23 eV off on average, or 20% of the gap (54% at worst), and mostly too high, where guessing mid-gap is 26% off. Any that it didn't find in the gap (2) count as at its edge. That missed our pass mark, since it lacked over a fifth of the levels. It gave no value for 1 more. The tests of the method as it's run here weren't blind: the calculation, and our rules for which values count, were refined after results on those cases had been seen, though nothing was fitted to them."}, "values": {"host_band_gap_eV": 3.71, "stable_charges": [2, 1, -1], "further_charges_may_be_stable": true, "transition_levels": [{"charges": "+2/+1", "above_valence_band_eV": 2.45, "below_conduction_band_eV": 1.25}, {"charges": "+1/-1", "above_valence_band_eV": 3.6, "below_conduction_band_eV": 0.11}], "capture_of_a_carrier": {"charge_before": 1, "captures": "hole", "zero_phonon_line_eV": 2.45, "relaxation_energy_eV": 0.5, "mean_phonon_energy_meV": 33, "huang_rhys_factor": 15.2, "classical_barrier_to_nonradiative_capture_eV": 1.9, "emission_peak_if_radiative_eV": 1.95, "emission_width_at_300_K_eV": 0.4}}}}, "agreement": "The functionals r²SCAN, HSE06 and DD-RSH-CAM agree that this defect can turn positive (a donor level), but not on whether it can also turn negative (an acceptor level): in r²SCAN it is stable at a charge of +3, +2, +1 and 0; in HSE06 at +2, +1 and 0; in DD-RSH-CAM at +2, +1 and −1. A level counts here however deep it is, and needn't dope the crystal. Further charges may be stable in r²SCAN and DD-RSH-CAM. Of the levels that can be compared, (+2/+1) differs most: r²SCAN, HSE06 and DD-RSH-CAM put it 38%, 44% and 66% of the way up their gaps, and differ by 28% of the gap. These results aren't independent: the hybrids start from r²SCAN's structures and spins, or from each other's, and try no other charge, and r²SCAN takes HSE06's band edges.", "formation_energy_from_the_elements_in_mid_gap": {"about": "The guest comes from its element at 0 K, and any atom that it replaces returns to its own, so no compound limits their chemical potentials. The Fermi level is in the middle of HSE06's gap, and each method has its own lowest charge there. The elements have r²SCAN's structures and magnetic orders in each method, but for weak moments and moves worth under 0.05 eV, and any change that r²SCAN found in a larger supercell is added in each. Unless it's noted otherwise, the r²SCAN and rev-vdW-DF2 values are VASP's, shifted by our DFT code's difference from it on single points in r²SCAN. The HSE06 value comes from the same code and supercells as its levels, with no dispersion forces. The rev-vdW-DF2 value comes from single points in VASP on r²SCAN's structures and spins, at each charge within 0.5 eV of the lowest in r²SCAN. HSE06's and rev-vdW-DF2's formation energies haven't been checked against measurements. HSE06's value rests on elemental Fe, and a hybrid is poorly suited to a magnetic metal.", "r²SCAN": {"program": "VASP, shifted towards our DFT code", "charge": 1, "energy_eV": 2.35}, "HSE06": {"program": "our DFT code", "charge": 1, "energy_eV": 1.8, "by_charge_with_fermi_level_at_valence_band_top_eV": {"+2": -1.05, "+1": 0.28, "0": 3.22}}, "rev-vdW-DF2": {"program": "VASP, shifted towards our DFT code", "charge": 1, "energy_eV": 2.69}, "agreement": {"on_the_sign": "they agree", "spread_eV": 0.89, "spread_as_percent_of_the_mean_size": 39}}, "explaining_quantities": {"about": "These are for the first supercell, and the charges that came out stable, except those whose energy is only an estimate. Each functional relaxes from the last one's structure, and stops once it's predicted to gain under 8 meV more (16 in r²SCAN, after its first step), so distances may be a few hundredths of an Å off its own minimum, or still the last one's. One k-point can split bonds that should be equal, by as much as 6% for a soft centre in a narrow gap, and so a splitting of that size doesn't show a real distortion. A guest's move off its site may be false too. Orbitals are Kohn–Sham ones at the supercell's one k-point, which misses the band edges, and count from that functional's own valence-band top with no correction for the cell's charge, so they aren't transition levels. The nearest atoms needn't all be bonded.", "host_band_edges_on_r²SCAN's_structure_with_the_mean_potentials_aligned": {"r²SCAN": {"valence_band_top_eV": 0.0, "conduction_band_bottom_eV": 2.4}, "HSE06": {"valence_band_top_eV": -0.42, "conduction_band_bottom_eV": 2.62}}, "host_static_permittivity_in_r²SCAN_principal_values": [8.8, 8.8, 8.8], "r²SCAN": {"moments_and_shares": "within VASP's atomic spheres", "by_charge": {"+3": {"nearest_atoms_Å": {"S": [2.28, 2.29, 2.29], "Se": [2.38]}, "largest_move_of_a_host_atom_Å": 0.28, "the_cell's_moment_μB": 5, "moment_on_the_guest_μB": 3.59, "highest_filled_orbital": {"eV": -0.58, "percent_on_the_guest": 1}, "lowest_empty_orbital": {"eV": 0.58, "percent_on_the_guest": 82}}, "+2": {"nearest_atoms_Å": {"S": [2.33, 2.34, 2.35], "Se": [2.46], "Zn": [2.83, 2.84, 2.85, 2.91]}, "largest_move_of_a_host_atom_Å": 0.2, "the_cell's_moment_μB": 4, "moment_on_the_guest_μB": 3.3, "highest_filled_orbital": {"eV": 0.51, "percent_on_the_guest": 82}, "lowest_empty_orbital": {"eV": 1.24, "percent_on_the_guest": 86}}, "+1": {"nearest_atoms_Å": {"S": [2.35, 2.37, 2.37], "Zn": [2.6, 2.61, 2.63], "Se": [2.66]}, "largest_move_of_a_host_atom_Å": 0.14, "the_cell's_moment_μB": 3, "moment_on_the_guest_μB": 2.71, "highest_filled_orbital": {"eV": 1.25, "percent_on_the_guest": 82}, "lowest_empty_orbital": {"eV": 2.62, "percent_on_the_guest": 69}}, "0": {"nearest_atoms_Å": {"S": [2.3, 2.35, 2.36], "Zn": [2.43, 2.44, 2.47]}, "largest_move_of_a_host_atom_Å": 0.15, "the_cell's_moment_μB": 2, "moment_on_the_guest_μB": 2.23, "highest_filled_orbital": {"eV": 1.95, "percent_on_the_guest": 74}, "lowest_empty_orbital": {"eV": 3.51, "percent_on_the_guest": 16}}}}, "HSE06": {"moments_and_shares": "Hirshfeld's and Voronoi's, in our DFT code", "by_charge": {"+2": {"nearest_atoms_Å": {"S": [2.33, 2.34, 2.35], "Se": [2.45], "Zn": [2.85, 2.86, 2.87]}, "largest_move_of_a_host_atom_Å": 0.19, "the_cell's_moment_μB": 4, "moment_on_the_guest_μB": 3.43, "highest_filled_orbital": {"eV": -0.34, "percent_on_the_guest": 48}, "lowest_empty_orbital": {"eV": 2.69, "percent_on_the_guest": 72}}, "+1": {"nearest_atoms_Å": {"S": [2.35, 2.36, 2.36], "Zn": [2.63, 2.64, 2.65], "Se": [2.63]}, "largest_move_of_a_host_atom_Å": 0.13, "the_cell's_moment_μB": 3, "moment_on_the_guest_μB": 2.73, "highest_filled_orbital": {"eV": 0.98, "percent_on_the_guest": 70}, "lowest_empty_orbital": {"eV": 3.77, "percent_on_the_guest": 26}}, "0": {"nearest_atoms_Å": {"S": [2.32, 2.36, 2.37], "Zn": [2.46, 2.47, 2.49], "Se": [2.85]}, "largest_move_of_a_host_atom_Å": 0.18, "the_cell's_moment_μB": 2, "moment_on_the_guest_μB": 2.47, "highest_filled_orbital": {"eV": 2.36, "percent_on_the_guest": 38}, "lowest_empty_orbital": {"eV": 4.13, "percent_on_the_guest": 10}}}}, "DD-RSH-CAM": {"moments_and_shares": "Hirshfeld's and Voronoi's, in our DFT code", "by_charge": {"+2": {"nearest_atoms_Å": {"S": [2.35, 2.36, 2.37], "Se": [2.46], "Zn": [2.87, 2.88, 2.89, 2.93, 2.94]}, "largest_move_of_a_host_atom_Å": 0.2, "the_cell's_moment_μB": 4, "moment_on_the_guest_μB": 3.65, "highest_filled_orbital": {"eV": -0.58, "percent_on_the_guest": 2}, "lowest_empty_orbital": {"eV": 4.29, "percent_on_the_guest": 37}}, "+1": {"nearest_atoms_Å": {"S": [2.41, 2.42, 2.42], "Se": [2.47], "Zn": [2.79, 2.79, 2.8, 2.85, 2.86, 2.86]}, "largest_move_of_a_host_atom_Å": 0.12, "the_cell's_moment_μB": 3, "moment_on_the_guest_μB": 2.85, "highest_filled_orbital": {"eV": 1.05, "percent_on_the_guest": 72}, "lowest_empty_orbital": {"eV": 4.72, "percent_on_the_guest": 9}}, "-1": {"nearest_atoms_Å": {"S": [2.39, 2.39, 2.4], "Zn": [2.45, 2.47, 2.49, 2.7]}, "largest_move_of_a_host_atom_Å": 1.22, "the_cell's_moment_μB": 3, "moment_on_the_guest_μB": 3.06, "highest_filled_orbital": {"eV": 2.32, "percent_on_the_guest": 12}, "lowest_empty_orbital": {"eV": 5.11, "percent_on_the_guest": 3}}}}}, "structure": {"host": {"relaxed_in": "r²SCAN", "relaxed_by": "our DFT code", "cell": {"a": 5.459}, "sites": [["Zn", "4e", 0.2564, 0.2564, 0.2564], ["Se", "1a", 0, 0, 0], ["S", "3c", 0, 0.5, 0.5]], "starting_structure": "an ordered model of a disordered alloy, made by putting other elements into a structure from the Materials Project or the Crystallography Open Database and relaxing it with the learned potential PET-OMat"}, "defect_in_r²SCAN": {"supercell_vectors_Å": [[-5.459, -5.459, 5.459], [-5.459, 5.459, 5.459], [-5.459, 0.0, -10.918]], "the_16_nearest_atoms_from_the_guest_by_charge_Å": {"+3": [["S", -1.31, 1.32, -1.32], ["S", 1.32, 1.33, 1.31], ["S", -1.32, -1.32, 1.31], ["Se", 1.38, -1.36, -1.38], ["Zn", -0.03, 0.03, 2.89], ["Zn", -0.02, 2.89, 0.02], ["Zn", -2.91, 0.04, 0.02], ["Zn", -0.02, -2.96, 0.01], ["Zn", -0.03, 0.03, -2.97], ["Zn", 2.97, 0.03, 0.04], ["Zn", -2.57, 2.58, 2.56], ["Se", 1.4, -1.39, 4.1], ["Zn", 2.67, 2.55, -2.67], ["S", 1.39, -4.11, 1.37], ["S", -1.38, -4.11, -1.4], ["Se", -4.11, -1.39, -1.41]], "+2": [["S", -1.33, -1.34, 1.36], ["S", 1.38, -1.34, -1.33], ["S", -1.33, 1.4, -1.33], ["Se", 1.42, 1.43, 1.41], ["Zn", -0.02, -0.01, -2.83], ["Zn", -2.84, 0.0, -0.03], ["Zn", -0.01, -2.85, -0.04], ["Zn", 0.01, 0.0, 2.91], ["Zn", 2.94, 0.0, 0.0], ["Zn", 0.0, 2.94, 0.0], ["S", -1.36, -1.35, -4.1], ["S", -4.09, -1.35, -1.37], ["Se", 1.42, -4.07, 1.41], ["S", -1.38, -4.09, -1.38], ["Se", 1.4, 1.42, -4.1], ["Se", -4.1, 1.42, 1.4]], "+1": [["S", -1.2, -1.64, 1.18], ["S", 1.64, 1.22, 1.19], ["S", -1.2, 1.22, -1.64], ["Zn", 0.15, -0.14, 2.59], ["Zn", -2.6, -0.15, -0.16], ["Zn", 0.16, 2.62, -0.16], ["Se", 1.54, -1.52, -1.54], ["Zn", 0.16, -3.05, -0.16], ["Zn", 3.05, -0.14, -0.14], ["Zn", 0.14, -0.14, -3.06], ["S", -1.18, 1.2, 3.91], ["S", -3.92, 1.19, 1.18], ["S", -1.18, 3.92, 1.19], ["Zn", -2.48, 2.49, 2.48], ["Se", 1.58, -1.56, 3.89], ["Se", -3.9, -1.56, -1.59]], "0": [["S", -1.02, 1.0, -1.8], ["S", -1.01, -1.84, 1.07], ["S", 1.85, 1.0, 1.07], ["Zn", 0.23, 2.42, -0.17], ["Zn", -2.42, -0.25, -0.18], ["Zn", 0.25, -0.23, 2.45], ["Se", 1.72, -1.72, -1.65], ["Zn", 0.32, -0.34, -3.14], ["Zn", 0.32, -3.19, -0.26], ["Zn", 3.2, -0.34, -0.26], ["Zn", -2.33, 2.31, 2.38], ["S", -1.06, 3.81, 1.12], ["S", -3.83, 1.04, 1.11], ["S", -1.06, 1.03, 3.86], ["Se", 1.67, 3.74, -1.62], ["Se", -3.74, -1.68, -1.63]]}}}, "notes": {"on all the methods": ["Charges from +4 to −4 were calculated, in a supercell of 48 atoms whose images lie 9.5 Å apart. There, at one mean-value k-point, away from Γ, VASP relaxed 202 defect structures with PBEsol, and then, with r²SCAN, the best at each charge that the defect held. A relaxation stops, often at its first step in the second functional, once it is predicted to gain under 4 meV more in the first or 8 meV in the second (16 after its first step), and that gain is counted. One that runs out of steps may have up to 50 meV left. The size correction (after Kumagai and Oba) uses a static permittivity of 8.8. Of the structures in PBEsol, 120 began from random places, at charges of +3, +2, +1, 0 and −1. An earlier best structure at each such charge was also relaxed further in PBEsol, towards a tolerance of 0.2 meV. Where PBEsol left other forms near the best there, the lowest few were relaxed in r²SCAN too. Last, ten in PBEsol began from the best structure of a nearby charge. That stage, with its finds carried to nearby charges, lowered the first supercell's own state by 0.18 eV at +2. Since the first supercell's size can decide between close structures, two more of them, at a charge of +1, were relaxed in r²SCAN in a larger one too. No clearly lower state came of that.", "Only its likeliest places and some random ones were calculated, so a lower one may have been missed.", "A guest that takes a host atom's site, and leaves that atom between the others, can count as this defect too, but the search often misses such forms. The values aren't compared with those of the two as separate defects, which may cost less.", "Only the nearest neighbours are listed, so longer bonds may be left out.", "Every value leaves out spin–orbit coupling, which in r²SCAN narrows the host's gap by 0.05 eV (2%).", "The host was relaxed with its symmetry kept. On a coarser k-mesh that both codes took, VASP's gap with the supercell's PAW files differs from our DFT code's in HSE06 by −0.020 eV (−0.7%), and in DD-RSH-CAM by −0.018 eV (−0.5%).", "DD-RSH-CAM's share of exact exchange comes from the electronic permittivity in r²SCAN, and wasn't made self-consistent. Fitted to the screening in the random-phase approximation on r²SCAN's bands, its inverse range is 1.28 Å⁻¹.", "The search can still miss a lower structure. In 91 settled defects of a random sample, twelve further random starting structures at each charge that they held lowered the least energy at some Fermi level by over 0.1 eV in 11, in r²SCAN's first supercell. The median of those falls was 0.4 eV (17% of the gap), and the largest 1.9 eV. Counting unstable charges too, 27 of 424 states fell by over 0.1 eV. This record's search had one more round than was tested there, and how often that still misses a structure wasn't measured.", "At a charge of +2, the search's last stage replaced its earlier state, for a gain of under 0.5 eV. That earlier state could still be the lower in a larger supercell or a hybrid.", "To scale any error here, 0.1 eV is 3.3% of this crystal's gap in HSE06. The tests and other runs of ours that the methods' notes cite mostly used earlier builds of the programs."], "on r²SCAN": ["At a charge of −3, HSE06's search found another spin lower, by up to 0.50 eV. That may not have been run or counted in r²SCAN, so its energy there may be too high, and a level wrong or missing.", "Aligned by the mean electrostatic potential, HSE06's valence-band top lies 0.42 eV below r²SCAN's, and its conduction-band bottom 0.22 eV above r²SCAN's, whose gap is 2.40 eV with the supercell's settings. Unless it is said below, a deep level stays put while those edges move, so its depth changes by that edge's shift.", "With r²SCAN, VASP also relaxed the states that are stable or nearly so in a larger supercell, of 96 atoms whose images lie 13.4 Å apart, and corrected them likewise. That changed their energies by −0.09 eV at +3, −0.01 eV at +2, −0.06 eV at +1, −0.04 eV at 0 and −0.05 eV at −1. The results include those changes, while the structures and the relaxation that follows a capture are the first cell's. Any other charge takes the change of the nearest one that was repeated. Counting from the valence-band top, the first cell alone gave (+3/+2) at 0.04 eV; (+2/+1) at 1.18 eV; (+1/0) at 2.47 eV.", "No negative state was found to be stable in the gap (though the crossing (0/−1) lies only 0.06 eV inside the conduction band).", "At a charge of +2, with four unpaired electrons and 89% of the atoms' spin on one Fe, it has 3 S at 2.34 Å, 1 Se at 2.46 Å and 2 Zn at 2.84 Å. At a charge of +1, with three unpaired electrons and 96% of the atoms' spin on one Fe, it has 3 S at 2.36 Å, 3 Zn at 2.60 to 2.63 Å and 1 Se at 2.66 Å. At a charge of +3, with five unpaired electrons and 80% of the atoms' spin on one Fe, it has 3 S at 2.29 Å and 1 Se at 2.38 Å. At a charge of 0, with two unpaired electrons and 92% of the atoms' spin on one Fe, it has 3 S at 2.30 to 2.36 Å, 3 Zn at 2.43 to 2.47 Å and 1 Se at 2.94 Å.", "At a charge of +2 the defect can capture an electron from the conduction-band bottom, which frees 1.90 eV. The atoms then move, by 3.2 amu^½ Å in mass-weighted distance, and give 0.42 eV to phonons, so the emission peaks at 1.48 eV. Of that relaxation, 0.10 eV is the correction for the cell's size, mostly for the ions' polarisation beyond it. The motion and its forces are only those within the cell. By the forces that set off that motion, the phonons' mean energy is 24 meV, and so the Huang–Rhys factor is 18. That makes the band 0.23 eV wide at half its height in the cold, and 0.36 eV at 300 K. The two states' parabolas cross 1.3 eV up, which is the classical barrier to capture without light. Any error in HSE06's gap passes into these energies. Stiff modes rule the phonons' mean energy, so the Huang–Rhys factor is a lower bound. This isn't the light of a transition within Fe's own d or f shells, which wasn't calculated. In our tests of an earlier version of this method in GaN, emission peaks were 0.15 to 0.9 eV too low, or 4 to 26% of its gap.", "At a charge of −4 at least one starting structure didn't settle, or moved atoms too far out for this cell, and is left out. Where Fe has a partly filled d or f shell, its levels are less sure, since r²SCAN misplaces such a shell. That near the valence-band top, and at so high a charge, (+3/+2) may not lie in the gap at all, given the error of the correction for the cell's size.", "With the Fermi level at the valence-band top, the formation energy is 14.51 eV at a charge of −3 and 18.72 eV at −4. By these runs those charges are never stable, and in a larger cell the defect may not keep them.", "With the Fermi level less than 0.15 eV above the valence-band top its energy is below zero, so it would form until it had pushed the Fermi level back.", "The size correction reaches 2.1 eV in the first supercell, so the energy at a charge of +3 is less sure. The level (+3/+2) lies inside r²SCAN's own valence band, and would leave the gap if it moved with that edge to HSE06's. HSE06 often makes so wide a gap too narrow, by a few tenths of an eV or, in the widest, by over 2 eV, so levels may lie further from one edge or both than is given, and one just inside the true gap may be missed. The edges' error also passes into the formation energies of charged states, and of those with a shallow or localised carrier.", "The chemical potentials rest on energies at 0 K in r²SCAN, by our DFT code, of the elements, the host and any competing phases, each relaxed within its symmetry and searched for lower magnetic states in small cells. Those phases were picked from lists of known and predicted crystals by earlier calculations and learned potentials' estimates, so one may have been missed. Unmeasured cells that seem to be only the host with a little of the guest weren't counted."], "on HSE06": ["Our DFT code then relaxed the perfect cell and ten of the defect's structures in HSE06, on the same lattice. The perfect cell's atoms hardly moved. The valence-band top and the gap of 3.03 eV are HSE06's by our DFT code for the crystal's own cell, whose atoms were relaxed likewise, but on a k-mesh and with its symmetry kept. That hardly changed the gap.", "At each structure's end our DFT code searched for a lower electronic state, with the net spin free. The atoms were held in that search, so it can miss a state that is lower only once they have moved. At a charge of −3 the state that counts is that search's, with three unpaired electrons, and lies 0.50 eV below the state with one unpaired electron from which the search began, which is part of its gain on relaxing.", "At a charge of +1 the defect was also relaxed from the structure and spin that it has in DD-RSH-CAM, which gave no clearly lower state that it holds tightly.", "With r²SCAN, VASP also relaxed the states that are stable or nearly so in a larger supercell, of 96 atoms whose images lie 13.4 Å apart, and corrected them likewise. That changed their energies by −0.09 eV at +3, −0.01 eV at +2, −0.06 eV at +1, −0.04 eV at 0 and −0.05 eV at −1. HSE06 wasn't run in that cell, and its energies at those charges are given the same changes. Any other charge takes the change of the nearest one that was repeated.", "As the Fermi level rises through the gap, the defect's charge goes from +2 to +1, then 0. (+2/+1) lies 1.33 eV above the valence-band top and 1.70 eV below the conduction-band bottom. (+1/0) lies 2.94 eV above the valence-band top and 0.09 eV below the conduction-band bottom. No negative state was found to be stable in the gap (though the crossing (0/−1) lies only 0.05 eV inside the conduction band).", "Counting from the valence-band top, the study from r²SCAN's energies, in the same gap, has (+3/+2) at 0.11 eV; (+2/+1) at 1.14 eV; (+1/0) at 2.48 eV.", "At a charge of +2, with four unpaired electrons and 86% of the atoms' spin on one Fe, it has 3 S at 2.34 Å and 1 Se at 2.45 Å. At a charge of +1, with three unpaired electrons and 91% of the atoms' spin on one Fe, it has 3 S at 2.36 Å, 3 Zn at 2.64 Å and 1 Se at 2.63 Å. At a charge of 0, with two unpaired electrons and 82% of the atoms' spin on one Fe, it has 3 S at 2.32 to 2.37 Å, 3 Zn at 2.46 to 2.49 Å and 1 Se at 2.85 Å.", "The defect's own relaxation in HSE06 gained 0.01 eV at +3, 0.01 eV at +2, 0.02 eV at +1, 0.04 eV at 0, 0.02 eV at −1, 0.02 eV at −2, 0.55 eV at −3 and 0.04 eV at −4.", "At a charge of +2 the defect can capture an electron from the conduction-band bottom, which frees 1.70 eV. The atoms then move, by 2.8 amu^½ Å in mass-weighted distance, and give 0.37 eV to phonons, so the emission peaks at 1.33 eV. Of that relaxation, 0.10 eV is the correction for the cell's size, mostly for the ions' polarisation beyond it. The motion and its forces are only those within the cell. By the forces that set off that motion, the phonons' mean energy is 31 meV, and so the Huang–Rhys factor is 12. That makes the band 0.25 eV wide at half its height in the cold, and 0.34 eV at 300 K. The two states' parabolas cross 1.2 eV up, which is the classical barrier to capture without light. Any error in HSE06's gap passes into these energies. Stiff modes rule the phonons' mean energy, so the Huang–Rhys factor is a lower bound. This isn't the light of a transition within Fe's own d or f shells, which wasn't calculated. This hybrid's light, as it's calculated here, wasn't checked against measurement.", "At a charge of −4 at least one starting structure didn't settle, or moved atoms too far out for this cell, and is left out. Where Fe has a partly filled d or f shell, its levels are less sure, since its starting structures and spins come from semilocal functionals, and a hybrid too can misplace such a shell.", "HSE06 often makes so wide a gap too narrow, by a few tenths of an eV or, in the widest, by over 2 eV, so levels may lie further from one edge or both than is given, and one just inside the true gap may be missed."], "on DD-RSH-CAM": ["Our DFT code then relaxed the perfect cell and ten of the defect's structures in DD-RSH-CAM, on the same lattice. The perfect cell's atoms hardly moved. The valence-band top and the gap of 3.71 eV are DD-RSH-CAM's by our DFT code for the crystal's own cell, whose atoms were relaxed likewise, but on a k-mesh and with its symmetry kept. That widened the gap by 0.01 eV. DD-RSH-CAM's share of exact exchange falls from 100% at short range to 18% at long range, which is the inverse of the crystal's electronic permittivity, and is half way between at 0.4 Å.", "At each structure's end our DFT code searched for a lower electronic state, with the net spin free. The atoms were held in that search, so it can miss a state that is lower only once they have moved. At a charge of −3 the state that counts is that search's, with three unpaired electrons, and lies 0.95 eV below the state with one unpaired electron from which the search began, which is part of its gain on relaxing.", "At a charge of +1 the defect was also relaxed from the structure and spin that it has in HSE06, which gave no clearly lower state that it holds tightly.", "With r²SCAN, VASP also relaxed the states that are stable or nearly so in a larger supercell, of 96 atoms whose images lie 13.4 Å apart, and corrected them likewise. That changed their energies by −0.09 eV at +3, −0.01 eV at +2, −0.06 eV at +1, −0.04 eV at 0 and −0.05 eV at −1. DD-RSH-CAM wasn't run in that cell, and its energies at those charges are given the same changes. Any other charge takes the change of the nearest one that was repeated.", "As the Fermi level rises through the gap, the defect's charge goes from +2 to +1, then −1. (+2/+1) lies 2.45 eV above the valence-band top and 1.25 eV below the conduction-band bottom. (+1/−1) lies 3.60 eV above the valence-band top and 0.11 eV below the conduction-band bottom. It takes more than one electron at once, but there the charge 0 lies 0.03 eV higher, so near that a negative U isn't shown.", "Counting from the valence-band top, the study from r²SCAN's energies, in HSE06's gap of 3.0 eV, has (+3/+2) at 0.11 eV; (+2/+1) at 1.14 eV; (+1/0) at 2.48 eV. That puts (+3/+2) 2.92 eV, (+2/+1) 1.90 eV and (+1/0) 0.55 eV below HSE06's conduction-band bottom.", "At a charge of +2, with four unpaired electrons and 91% of the atoms' spin on one Fe, it has 3 S at 2.36 Å and 1 Se at 2.46 Å. At a charge of +1, with three unpaired electrons and 95% of the atoms' spin on one Fe, it has 3 S at 2.42 Å, 1 Se at 2.47 Å and 6 Zn at 2.79 to 2.86 Å. At a charge of −1, with three unpaired electrons and 93% of the atoms' spin on one Fe, it has 3 S at 2.39 Å and 4 Zn at 2.45 to 2.70 Å, and one Zn atom has moved 1.2 Å towards it.", "The defect's own relaxation in DD-RSH-CAM gained 0.03 eV at +3, 0.03 eV at +2, 0.08 eV at +1, 0.18 eV at 0, 0.08 eV at −1, 0.18 eV at −2, 1.29 eV at −3 and 0.28 eV at −4.", "At a charge of +1 the defect can capture a hole from the valence-band top, which frees 2.45 eV. The atoms then move, by 2.3 amu^½ Å in mass-weighted distance, and give 0.50 eV to phonons, so the emission peaks at 1.95 eV. Of that relaxation, 0.18 eV is the correction for the cell's size, mostly for the ions' polarisation beyond it. The motion and its forces are only those within the cell. By the forces that set off that motion, the phonons' mean energy is 33 meV, and so the Huang–Rhys factor is 15. That makes the band 0.30 eV wide at half its height in the cold, and 0.40 eV at 300 K. The two states' parabolas cross 1.9 eV up, which is the classical barrier to capture without light. Any error in DD-RSH-CAM's gap passes into these energies. Stiff modes rule the phonons' mean energy, so the Huang–Rhys factor is a lower bound. This isn't the light of a transition within Fe's own d or f shells, which wasn't calculated. This hybrid's light, as it's calculated here, wasn't checked against measurement.", "At a charge of −4 at least one starting structure didn't settle, or moved atoms too far out for this cell, and is left out. Where Fe has a partly filled d or f shell, its levels are less sure, since its starting structures and spins come from semilocal functionals, and a hybrid too can misplace such a shell.", "The level (+1/−1) lies so near the conduction-band bottom that the charge −1 may not be stable."]}, "run_times": ["HSE06 single point, with a search for lower states, in our DFT code, 2 runs (48 to 49 atoms): 348 to 1,365 s each on 8 vCPUs (Intel Xeon).", "HSE06 relaxation, with a search for lower states, in our DFT code, 13 runs (48 to 49 atoms): 95 to 3,554 s each on 8 vCPUs (AMD EPYC, Intel Xeon).", "HSE06 band edges of the host in our DFT code, 2 runs (8 atoms): 11 s each on 16 vCPUs (AMD EPYC).", "HSE06 relaxation of the host's own cell in our DFT code (8 atoms): 12 s on 8 vCPUs (AMD EPYC).", "DD-RSH-CAM single point, with a search for lower states, in our DFT code, 2 runs (48 to 49 atoms): 465 to 3,430 s each on 8 vCPUs (Intel Xeon).", "DD-RSH-CAM relaxation, with a search for lower states, in our DFT code, 13 runs (48 to 49 atoms): 240 to 6,277 s each on 8 vCPUs (AMD EPYC, Intel Xeon).", "DD-RSH-CAM band edges of the host in our DFT code, 2 runs (8 atoms): 13 to 14 s each on 16 vCPUs (AMD EPYC).", "DD-RSH-CAM relaxation of the host's own cell in our DFT code (8 atoms): 11 s on 8 vCPUs (AMD EPYC).", "HSE06 single point of a reference in our DFT code (1 atoms): 43 s on 8 vCPUs (AMD EPYC).", "r²SCAN single point, with a search for lower states, in our DFT code, 5 runs (48 to 49 atoms): 51 to 162 s each on 8 vCPUs (Intel Xeon).", "r²SCAN single point of a reference in our DFT code (1 atoms): 4 s on 8 vCPUs (AMD EPYC)."]}